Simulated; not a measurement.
{"formula": "Tl3SrGa3I8", "space_group": "R-3m", "property": "Bader charges", "method": {"name": "r²SCAN+rVV10, with Bader's analysis of the density", "program": "our DFT code", "known_error": "In our tests on over 100 crystals, our DFT code's and VASP's mean charges of an element differed by 0.01 e in the median, and by about 0.3 e at most, in perchlorates, where our DFT code's match a calculation with all the electrons."}, "notes": ["Sites are numbered by element in the order of the structure's list, and are given only where an element's atoms differ by 0.05 e or more.", "A Bader charge is not an oxidation state: in a salt it's usually smaller, and in an alloy it also counts how the atoms share the space.", "Our own script averages the atoms' charges, and gives any maximum of the density on a bond between two like atoms of a non-metal or metalloid to those atoms.", "The values leave out spin–orbit coupling.", "The remaining notes are on the crystal's structure and ground state.", "Without spin–orbit coupling, the gap in r²SCAN+rVV10 of a halide of Tl or Pb is typically about 10% too narrow.", "With spin–orbit coupling a gap in r²SCAN+rVV10 is usually too narrow, so it needn't be nearer the real one than the gap without."], "values": {"mean_charges_e": {"Tl": 0.57, "Sr": 1.53, "Ga": 0.56, "I": -0.62}, "charges_of_unlike_sites_e": {"I1": -0.57, "I2": -0.63}, "mean_basin_volumes_Å3": {"Tl": 33.4, "Sr": 20.6, "Ga": 24.6, "I": 50.0}}, "structure": {"cell": {"a": 9.369, "c": 23.922}, "sites": [["Tl", "9d", 0.5, 0, 0.5], ["Sr", "3a", 0, 0, 0], ["Ga", "9e", 0.5, 0, 0], ["I", "6c", 0, 0, 0.2568], ["I", "18h", 0.1677, 0.8323, 0.0771]], "relaxed_in": "r²SCAN+rVV10", "starting_structure": "a calculated one from the Alexandria database"}, "ground_state": {"method": "r²SCAN+rVV10", "program": "our DFT code", "energy_above_hull_meV_per_atom": 90, "magnetic_order": "none"}, "run_times": {"this_property": ["Our DFT code, r²SCAN+rVV10 single point with Bader charges (15 atoms, 4×4×4 k-mesh): 90 s on 4 vCPUs (Intel Xeon)."]}}